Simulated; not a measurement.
{"formula": "Ba3ZnGe2O8", "space_group": "P-3m1", "property": "relaxed structure and formation energy", "method": {"name": "r²SCAN", "program": "dft", "known_error": "On oxides and halides in our tests, it missed measured formation enthalpies by 0.07 eV per atom and volumes by 1% on average. Its competing phases and elements may have used any of our builds. Put on one zero, their energies agreed within 0.13 meV per atom in nine of ten, but about one magnetic run in fifty ended in another state."}, "notes": ["A learned potential took the relaxation's first steps, and DFT finished it. No distortion of lower symmetry was looked for, except any that an order of spins or orbitals brings, so the crystal may be unstable against one.", "The hull is built from a list of measured and predicted phases of these elements, in the same method. Most of those were relaxed by a learned potential and then loosely by DFT, which in a few left the potential's cell as it was.", "A label such as Ba1 counts that element's sites, in the structure's order.", "The formation energy is relative to bcc Ba, hcp Zn, diamond Ge and O₂ molecules.", "Our list of phases has no other structure of this formula, so none was compared.", "The gap in r²SCAN is typically 20 to 30% too narrow, by our tests."], "structure": {"cell": {"a": 5.727, "c": 7.393}, "sites": [["Ba", "1a", 0, 0, 0], ["Ba", "2d", "1/3", "2/3", 0.342], ["Zn", "1b", 0, 0, 0.5], ["Ge", "2d", "1/3", "2/3", 0.7744], ["O", "2d", "1/3", "2/3", 0.0066], ["O", "6i", 0.1687, 0.8313, 0.6803]], "relaxed_in": "r²SCAN", "before_relaxation": {"source": "a calculated one from the Alexandria database", "space_group": "P-3m1", "cell": {"a": 5.812, "c": 7.493}, "sites": [["Ba", "1a", 0, 0, 0], ["Ba", "2d", "1/3", "2/3", 0.3411], ["Zn", "1b", 0, 0, 0.5], ["Ge", "2d", "1/3", "2/3", 0.7736], ["O", "2d", "1/3", "2/3", 0.0051], ["O", "6i", 0.1686, 0.8314, 0.6812]]}}, "values": {"formation_energy_eV_per_atom": -2.454, "energy_above_hull_meV_per_atom": 42, "cohesive_energy_eV_per_atom": 5.17, "band_gap_eV": 4.08, "gap_is_direct": false, "least_direct_gap_eV": 4.24, "density_g_per_cm3": 5.94, "volume_Å3_per_atom": 15.0, "magnetic_order": "none", "dimensions_of_bonding": 3, "is_polar": false, "nearest_neighbours_Å": {"Ge–O": 1.72, "Zn–O": 2.14, "Ba–O": 2.48}, "neighbours": {"Ba1": "12 O (6 at 2.90 and 6 at 3.31 Å)", "Ba2": "10 O (1 at 2.48, 6 at 2.87 and 3 at 2.99 Å)", "Zn": "6 O at 2.14 Å [ZnO₆ octahedron, angles 85 to 95°]", "Ge": "4 O (1 at 1.72 and 3 at 1.78 Å) [GeO₄ tetrahedron, angles 106 to 113°]", "O1": "1 Ge at 1.72 Å and 4 Ba (1 at 2.48 and 3 at 3.31 Å)", "O2": "1 Ge at 1.78 Å, 1 Zn at 2.14 Å (Ge–O–Zn 165°) and 4 Ba (2 at 2.87, 1 at 2.90 and 1 at 2.99 Å)"}, "shortest_distances_of_other_pairs_Å": {"Ba–Ge": 3.2, "Ba–Zn": 3.51, "Zn–Ge": 3.88}, "lowest_mixture_of_other_formulas": [{"formula": "Ba2GeO4", "space_group": "P2_1/c", "share_of_atoms": 0.5, "formation_energy_eV_per_atom": -2.717, "structure_is_from": "the Materials Project"}, {"formula": "Ba2ZnGe2O7", "space_group": "P-42_1m", "share_of_atoms": 0.429, "formation_energy_eV_per_atom": -2.381, "structure_is_from": "the Materials Project"}, {"formula": "ZnO", "space_group": "P6_3mc", "share_of_atoms": 0.071, "formation_energy_eV_per_atom": -1.636, "structure_is_from": "the Materials Project"}], "energy_above_that_mixture_meV_per_atom": 42}, "notes_on_the_results": {"notes": ["Through its 12 O, Ba1 shares faces with 6 Ba and 2 Zn, edges with 6 Ba and 6 Ge, and corners with 6 Ba. Through its 10 O, Ba2 shares faces with 6 Ba, 3 Zn and 1 Ge, edges with 3 Ge, and corners with 9 Ba and 1 Ge. Through its 6 O, Zn shares faces with 8 Ba, and corners with 6 Ge. Through its 4 O, Ge shares a face with 1 Ba, edges with 6 Ba, and corners with 1 Ba and 3 Zn.", "No moments survive from a start with parallel spins.", "The band gap is indirect, from a point near k = (0.25, 0, 0.2) to Γ. The least direct gap lies at Γ. Here k is in the reciprocal axes of the conventional cell."]}, "run_times": {"relaxation_and_ground_state": ["The learned potential PET-MAD, first guess at the structure, which DFT may not use (14 atoms): 17 s on 4 vCPUs (AMD EPYC).", "r²SCAN single point, 2 runs (14 atoms): 9 s (48 k-points, spin-polarised) and 11 s (240 k-points) on 4 vCPUs (AMD EPYC).", "r²SCAN relaxation (14 atoms, 48 k-points, 4 steps): 10 s on 4 vCPUs (AMD EPYC).", "r²SCAN single point with band energies, 2 runs (14 atoms, 48 k-points): 10 s (bands at 18 k-points) and 12 s (bands at 39 k-points) on 4 vCPUs (AMD EPYC).", "Together these used 4.6 vCPU-minutes."]}}